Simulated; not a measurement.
{"formula": "Sc6Mg2Al", "space_group": "P-3m1", "property": "magnetic ground state among collinear orders", "method": {"name": "r²SCAN", "program": "dft", "known_error": "On metals with no moment on V to Ni or in an f shell in our tests, it told rightly whether a magnet has a net moment or is an antiferromagnet in 4 of 7, gave moments to 7 of 18 that have no magnetic order, and made weak magnets' moments several times too large. Its competing phases and elements may have used any of our builds. Put on one zero, their energies agreed within 0.13 meV per atom in nine of ten, but about one magnetic run in fifty ended in another state."}, "values": {"magnetic_order": "none", "kind_of_order_is_decided_in_this_method": true, "net_moment_μB_per_formula_unit": 0.0}, "structure": {"cell": {"a": 5.025, "c": 9.385}, "sites": [["Sc", "2c", 0, 0, 0.3133], ["Sc", "2d", "1/3", "2/3", 0.0971], ["Sc", "2d", "1/3", "2/3", 0.7619], ["Mg", "2d", "1/3", "2/3", 0.4322], ["Al", "1a", 0, 0, 0]], "relaxed_in": "r²SCAN", "starting_structure": "a calculated one from the Alexandria database"}, "ground_state": {"method": "r²SCAN", "program": "dft", "energy_above_hull_meV_per_atom": 113}, "notes_on_the_results": {"notes": ["No lower state came from starting with parallel or opposed spins."]}}